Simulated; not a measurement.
{"material": "Hf0.5Zr0.5O2 with Ho on 12.5% of the cation sites and compensating vacancies on 3.12% of the O sites, stress-free", "series": ["Hf0.5Zr0.5O2 with 4 X on cation sites and 2 anion vacancies, in a cell of 32 formula units, stress-free: the element X changes", "Hf0.5Zr0.5O2 with 2n Ho on cation sites and n anion vacancies, in a cell of 32 formula units, stress-free: the number n changes", "Fluorite oxides with 4 Ho on cation sites and 2 anion vacancies, in a cell of 32 formula units, stress-free: the host changes"], "method": "Plane-wave PAW DFT in our DFT code, with static nuclei, in a neutral periodic cell of 32 formula units, Hf14Zr14Ho4O62. Structures were searched with the learned potential PET-MAD, which also proposed the steps, and relaxed on r²SCAN+rVV10's forces at the k-point (¼, ¼, ¼). Values in r²SCAN, PBEsol and LDA are each relaxed again in that functional, on its own lattice, and HSE06's are single points on the r²SCAN+rVV10 structures. Energies, gaps and charges are taken on four k-points that include Γ, after a search for lower electronic states, which also tries spin in the main method, and in the others if the gap is narrow. A gap is between the last filled and the first empty level there, a defect's included. The smooth cutoff is centred at 570 eV, or 510 eV in HSE06. The cell's edges are free and its angles held. The polar phase's long axis is a, its polar and spacer layers alternate along b, and its polar axis is c. Space groups are those of the pure oxides. The starting state was tested for a plateau by relaxing its atoms further, towards 0.001 eV/Å, and then its cell if they moved, and any fall of over 0.5 meV per formula unit was kept. The reversed states and any minimum on a route weren't tested so. The cations are in one fixed quasi-random arrangement. The 4f shell of Ho is held in the core. Coordinations are Hoppe's effective ones, with their weighted bond lengths. The dopants' and vacancies' sites aren't searched again in the reversed state, so it can differ in energy. Uniform reversal is a climbing elastic band on which the rows of anions along c are held in step, as is the ions' net shift along a and b. The atoms are otherwise free. A barrier is its top over the starting state. That top wasn't tested for a second unstable direction, so a lower way may lie beside it. The polarisation is half the charge that a reversal moves along c, by Berry phases. Those phases, and the images' and the reversed state's energies, are at (¼, ¼, ¼). The steepest slope is the field along c at which the band's own path would run downhill throughout. Nothing is relaxed in a field, so it only estimates the intrinsic coercive field. Real films switch by nuclei and moving walls, at lower fields. The free path holds no atoms, and its barrier depends on the cell's size. It was searched with PET-MAD, on which its way between the saddles rests. The other methods have only the saddle that is highest in the main one.", "known_errors": ["The checks against measurements give mean differences, for r²SCAN+rVV10 unless another method is named. Our marks were set beforehand. A value's is in brackets, and changes between compositions or stresses have to be within 50% of their size, with 80% going the right way.", "The polarisation by the tetragonal route, against spontaneous ones inferred from Y-doped HfO2 films: 12% off on 3 values (mark 20%). This met our marks.", "That polarisation, against √3 times the remanent one of (111) HfO2 films with Ce, Y or Zr: 2.1 times as large on 5 values (mark 20%); the changes are 46% off; 2 of 2 go the right way. This missed our marks. A remanent value counts only the part of a film that is polar and switches.", "The steepest slope of a uniform reversal's energy against its polarisation, on the route where it's least, against the coercive fields along c of (111) HfO2 films with Ce, Y or Zr: 7.7 times as large on 5 values (mark 50%). This missed our marks. Films switch by nuclei and moving walls.", "Barriers have no measured values. Other dopants weren't checked, nor the effects of vacancies or strain.", "VASP's r²SCAN+rVV10 differs by 4% on 22 barriers (of 74 meV per formula unit on average).", "In undoped crystals, on 24 barriers (of 106 meV per formula unit on average), the differences from the RPA are 5% for r²SCAN+rVV10, 7% for r²SCAN, 5% for PBEsol, 9% for LDA and 12% for HSE06.", "The free path is searched twice, the second time harder, and the lower sound one is kept. ", "Our DFT code warns that the Berry phases' mesh is coarse, but 2×2×4 k-points changed 15 polarisations by 0.3% at most.", "Another quasi-random arrangement of the dopants changed 48 uniform barriers by 11% on average, and 37 meV per formula unit at most."], "doubts": ["Some of these results are doubtful; see the notes after them."], "starting_state": {"r²SCAN+rVV10": {"a_b_c_A": [5.256, 5.078, 5.125], "volume_per_cation_site_A3": 34.2, "by_element": {"Ho": {"coordination": 6.8, "bond_A": 2.288, "bader_charge_e": 2.21}, "Hf": {"coordination": 6.5, "bond_A": 2.121, "bader_charge_e": 2.72}, "Zr": {"coordination": 6.6, "bond_A": 2.143, "bader_charge_e": 2.68}, "O": {"coordination": 3.4, "bond_A": 2.144, "bader_charge_e": -1.36}}, "mean_anion_shifts_from_fluorite_A": {"tetragonal_along_a": 0.307, "polar_along_c": 0.236, "antipolar_along_c": 0.229}}, "gap_eV": {"r²SCAN+rVV10": 4.17, "HSE06": 5.31}}, "uniform_reversal": {"by the tetragonal structure": {"motion": "The threefold oxygens go back through their fluorite sites, and the same layers end polar.", "no_band_to_a_reversed_state": "In r²SCAN+rVV10 the reversed state relaxed to a structure nearer to the tetragonal phase. It ended 0.23 Å rms from the pure tetragonal phase, with 0 atoms over 0.7 Å from its sites, and 15% of the way to the polar phase.", "barrier_to_the_tetragonal_phase_meV_per_formula_unit": {"r²SCAN+rVV10": 19.7, "HSE06": 21.6}, "r²SCAN+rVV10": {"tetragonal_minimum": "yes", "anions'_mean_travel_against_the_cations_A": 0.202, "effective_charge_of_an_anion_over_that_travel_e": -1.95, "images": {"charge_switched_uC_per_cm2": [0.0, 4.9, 10.7, 17.5, 23.8, 30.5, 35.7], "energy_meV_per_formula_unit": [0.0, 4.9, 14.7, 19.7, 15.4, 5.1, -0.5], "largest_force_left_eV_per_A": 0.06}}, "top": {"r²SCAN+rVV10": {"a_b_c_A": [5.201, 5.1, 5.126], "volume_per_cation_site_A3": 34.0, "by_element": {"Ho": {"coordination": 6.9, "bond_A": 2.289, "bader_charge_e": 2.21}, "Hf": {"coordination": 6.4, "bond_A": 2.121, "bader_charge_e": 2.73}, "Zr": {"coordination": 6.6, "bond_A": 2.15, "bader_charge_e": 2.69}, "O": {"coordination": 3.3, "bond_A": 2.15, "bader_charge_e": -1.37}}, "mean_anion_shifts_from_fluorite_A": {"tetragonal_along_a": 0.24, "polar_along_c": 0.129, "antipolar_along_c": 0.099}}, "gap_eV": {"r²SCAN+rVV10": 4.36, "HSE06": 5.5}}}, "with the layers changing roles": {"motion": "The spacer layers turn polar as the polar ones turn into spacers. Halfway is the Pbcn structure, or the tetragonal one where the antipolar shift vanishes.", "no_band_to_a_reversed_state": "In r²SCAN+rVV10 the reversed state relaxed to a structure nearer to the tetragonal phase. It ended 0.23 Å rms from the pure tetragonal phase, with 0 atoms over 0.7 Å from its sites, and 16% of the way to the polar phase."}, "across the cation planes": {"motion": "The threefold oxygens go on through a plane of cations, by the Pbcm structure. That moves charge the opposite way to the other two routes.", "barrier_meV_per_formula_unit": {"r²SCAN+rVV10": 167.3, "r²SCAN": 175.2, "PBEsol": 164.0, "HSE06": 191.2}, "polarisation_uC_per_cm2": {"r²SCAN+rVV10": 70.4, "r²SCAN": 70.6, "PBEsol": 70.2}, "steepest_slope_as_a_field_there_and_back_MV_per_cm": {"r²SCAN+rVV10": [21.2, 29.4], "r²SCAN": [22.5, 29.8], "PBEsol": [21.9, 28.8]}, "reversed_state's_energy_meV_per_formula_unit": {"r²SCAN+rVV10": 22.7, "r²SCAN": 22.8, "PBEsol": 20.6}, "r²SCAN+rVV10": {"anions'_mean_travel_against_the_cations_A": 0.773, "effective_charge_of_an_anion_over_that_travel_e": -2.01, "images": {"charge_switched_uC_per_cm2": [0.0, 6.3, 14.2, 23.4, 36.5, 52.7, 70.9, 84.2, 97.5, 110.4, 119.6, 126.8, 133.6, 140.7], "energy_meV_per_formula_unit": [0.0, 6.7, 36.4, 76.9, 120.8, 156.9, 167.1, 160.8, 142.3, 120.6, 103.3, 73.1, 32.0, 22.7], "largest_force_left_eV_per_A": 0.04}}, "top": {"r²SCAN+rVV10": {"a_b_c_A": [5.284, 5.016, 5.085], "volume_per_cation_site_A3": 33.69, "by_element": {"Ho": {"coordination": 6.5, "bond_A": 2.282, "bader_charge_e": 2.2}, "Hf": {"coordination": 6.0, "bond_A": 2.101, "bader_charge_e": 2.7}, "Zr": {"coordination": 6.3, "bond_A": 2.141, "bader_charge_e": 2.67}, "O": {"coordination": 3.1, "bond_A": 2.125, "bader_charge_e": -1.35}}, "mean_anion_shifts_from_fluorite_A": {"tetragonal_along_a": 0.34, "polar_along_c": 0.623, "antipolar_along_c": 0.622}}, "gap_eV": {"r²SCAN+rVV10": 3.71, "HSE06": 4.8}}}}, "lowest_free_path_found": {"search": "PET-MAD relaxed 2 paths, towards 1 reversed state. The one that was kept, by its r²SCAN+rVV10 top, began as the route across the cation planes, taken by single rows of oxygen. It has 12 high summits in PET-MAD, of which r²SCAN+rVV10 refined 1.", "barrier_meV_per_formula_unit": {"r²SCAN+rVV10": 66.6, "r²SCAN": 68.5, "PBEsol": 65.1, "HSE06": 73.7}, "r²SCAN+rVV10": {"barrier_eV_per_cell": 2.13, "barrier_over_the_lowest_uniform_one": 0.4, "rows_of_oxygen_at_the_top": {"under a fifth of the way": 1, "on their way": 2, "over four fifths of the way": 5}}, "top": {"r²SCAN+rVV10": {"a_b_c_A": [5.246, 5.072, 5.116], "volume_per_cation_site_A3": 34.03, "by_element": {"Ho": {"coordination": 6.8, "bond_A": 2.293, "bader_charge_e": 2.21}, "Hf": {"coordination": 6.6, "bond_A": 2.125, "bader_charge_e": 2.72}, "Zr": {"coordination": 6.4, "bond_A": 2.137, "bader_charge_e": 2.67}, "O": {"coordination": 3.3, "bond_A": 2.141, "bader_charge_e": -1.36}}, "mean_anion_shifts_from_fluorite_A": {"tetragonal_along_a": 0.251, "polar_along_c": 0.764, "antipolar_along_c": 0.768}}, "gap_eV": {"r²SCAN+rVV10": 3.85, "HSE06": 4.97}}}, "changes": {"from": "Hf0.5Zr0.5O2, stress-free", "the barrier to uniform reversal across the cation planes, in meV per formula unit": {"r²SCAN+rVV10": 19.1, "r²SCAN": 13.4, "PBEsol": 11.6, "HSE06": 9.7, "methods_agree_on_the_sign": "yes among these, but there is no value in LDA"}, "the barrier on the lowest free path found, in meV per formula unit": {"methods_agree_on_the_sign": "yes among these, but there is no value in LDA"}, "the polarisation that reverses across the cation planes, in μC/cm²": {"r²SCAN+rVV10": 3.1, "r²SCAN": 2.1, "PBEsol": 3.2, "methods_agree_on_the_sign": "yes among these, but there is no value in LDA"}}, "r²SCAN+rVV10_structure_at_the_top_across_the_cation_planes": {"cell_A": [[10.568, 0.0, 0.0], [0.0, 10.032, 0.0], [0.0, 0.0, 10.17]], "fractional_positions": {"Ho": "0.0094 0.0074 0.9798; 0.2446 0.5062 0.2137; 0.5119 0.5146 0.4713; 0.4891 0.7459 0.7366", "Hf": "0.0183 0.0099 0.4847; 0.9815 0.2388 0.7301; 0.0171 0.5114 0.4953; 0.9887 0.7290 0.2284; 0.2525 0.2348 0.4677; 0.2470 0.7275 0.4756; 0.4850 0.2447 0.2232; 0.4908 0.2312 0.7308; 0.5114 0.5149 0.9782; 0.4906 0.7418 0.2129; 0.7334 0.0155 0.7019; 0.7638 0.2252 0.9676; 0.7768 0.2530 0.4696; 0.7653 0.7293 0.9696", "Zr": "0.9854 0.2386 0.2294; 0.0130 0.5090 0.9756; 0.9780 0.7439 0.7361; 0.2337 0.0083 0.2109; 0.2347 0.0121 0.7238; 0.2636 0.2395 0.9646; 0.2360 0.5087 0.7290; 0.2646 0.7477 0.9708; 0.5157 0.0128 0.9897; 0.5260 0.0295 0.4698; 0.7393 0.0059 0.2332; 0.7379 0.5137 0.2415; 0.7293 0.5082 0.7104; 0.7697 0.7433 0.4713", "O": "0.1323 0.1649 0.1041; 0.1263 0.1384 0.3512; 0.1229 0.1525 0.6012; 0.1253 0.1460 0.8454; 0.0538 0.4176 0.1964; 0.2056 0.4234 0.5187; 0.0550 0.4215 0.7179; 0.1882 0.4222 0.9701; 0.1218 0.6587 0.0957; 0.1226 0.6341 0.3544; 0.1201 0.6541 0.6059; 0.1244 0.6438 0.8483; 0.0589 0.9143 0.2169; 0.2195 0.9223 0.4932; 0.0561 0.9262 0.7060; 0.2052 0.9328 0.9922; 0.3769 0.1072 0.1021; 0.3776 0.1014 0.3491; 0.3785 0.1403 0.5931; 0.3828 0.0963 0.8527; 0.3473 0.3482 0.3302; 0.3226 0.3280 0.7749; 0.4202 0.3455 0.0506; 0.3815 0.6127 0.0947; 0.3821 0.6428 0.3508; 0.3645 0.6258 0.5995; 0.3760 0.5897 0.8527; 0.3162 0.8347 0.2110; 0.2962 0.8334 0.7661; 0.4583 0.8247 0.9781; 0.6260 0.1483 0.1044; 0.6273 0.1627 0.3532; 0.6288 0.1680 0.5924; 0.6236 0.1255 0.8473; 0.5670 0.4224 0.2586; 0.7087 0.4342 0.4864; 0.5472 0.4162 0.6946; 0.6657 0.3925 0.9614; 0.6276 0.6346 0.0999; 0.6306 0.6624 0.3469; 0.6312 0.6584 0.5958; 0.6311 0.6330 0.8535; 0.5555 0.9257 0.2600; 0.7026 0.9337 0.4718; 0.5411 0.9422 0.6584; 0.6937 0.9121 0.0152; 0.8688 0.1132 0.1079; 0.8819 0.0927 0.3551; 0.8782 0.1027 0.5968; 0.8626 0.0956 0.8414; 0.8100 0.3284 0.2620; 0.9612 0.3234 0.4739; 0.8053 0.3229 0.7120; 0.9339 0.3230 0.9566; 0.8710 0.6021 0.0999; 0.8846 0.5953 0.3551; 0.8772 0.6072 0.6013; 0.8698 0.5858 0.8447; 0.8150 0.8234 0.2472; 0.9530 0.8258 0.4802; 0.7918 0.8305 0.7335; 0.9421 0.8074 0.9449"}}, "notes_on_the_results": {"doubts": ["In LDA, the reversed state of the route across the cation planes relaxed to a structure nearer to the cubic phase. It ended 0.25 Å rms from the pure cubic phase, with 1 atom over 0.7 Å from its sites, and 14% of the way to the monoclinic phase.", "In LDA no saddle was found near the free path's top, so it has no value there."]}, "run_times": ["tighter r²SCAN+rVV10 relaxations of the phases in our DFT code, 12 runs (94 atoms): 69 to 139 s each on 8 vCPUs (AMD EPYC 9755, Intel Xeon 6975P-C).", "one route's r²SCAN+rVV10 relaxations and elastic bands in our DFT code, with starts and steps from PET-MAD, 3 runs (94 atoms): 479 to 1,035 s each on 8 vCPUs (AMD EPYC 9755).", "a search for paths with PET-MAD, and its r²SCAN+rVV10 saddles in our DFT code, 2 runs (94 atoms): 744 to 873 s each on 16 vCPUs (AMD EPYC 9755, Intel Xeon 6975P-C).", "r²SCAN+rVV10 single points in our DFT code, with a search for lower electronic states and Bader charges (94 atoms): 1,673 s on 8 vCPUs (AMD EPYC 9755).", "the phases, bands and saddle relaxed again in r²SCAN, in our DFT code, with steps from PET-MAD (94 atoms): 996 s on 8 vCPUs (AMD EPYC 9755).", "tighter r²SCAN relaxations of the phases in our DFT code (94 atoms): 364 s on 8 vCPUs (AMD EPYC 9755).", "r²SCAN single points in our DFT code, with a search for lower electronic states (94 atoms): 673 s on 8 vCPUs (AMD EPYC 9755).", "the phases, bands and saddle relaxed again in PBEsol, in our DFT code, with steps from PET-MAD (94 atoms): 701 s on 8 vCPUs (AMD EPYC 9755).", "tighter PBEsol relaxations of the phases in our DFT code (94 atoms): 184 s on 8 vCPUs (AMD EPYC 9755).", "PBEsol single points in our DFT code, with a search for lower electronic states (94 atoms): 349 s on 8 vCPUs (AMD EPYC 9755).", "the phases, bands and saddle relaxed again in LDA, in our DFT code, with steps from PET-MAD (94 atoms): 836 s on 8 vCPUs (AMD EPYC 9755).", "tighter LDA relaxations of the phases in our DFT code (94 atoms): 225 s on 8 vCPUs (AMD EPYC 9755).", "LDA single points in our DFT code, with a search for lower electronic states (94 atoms): 223 s on 8 vCPUs (AMD EPYC 9755).", "HSE06 single points in our DFT code, with a search for lower electronic states (94 atoms): 60 s on one H100.", "r²SCAN+rVV10 single points in our DFT code, with a search for lower electronic states and Berry phases (94 atoms): 1,313 s on 8 vCPUs (AMD EPYC 9755).", "r²SCAN single points in our DFT code, with a search for lower electronic states and Berry phases (94 atoms): 1,639 s on 8 vCPUs (AMD EPYC 9755).", "PBEsol single points in our DFT code, with a search for lower electronic states and Berry phases (94 atoms): 598 s on 8 vCPUs (AMD EPYC 9755).", "r²SCAN+rVV10 single points in our DFT code, with a search for lower electronic states, 2 runs (94 atoms): 239 to 307 s each on 8 vCPUs (AMD EPYC 9755)."]}